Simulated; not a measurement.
{"formula": "Fe2RhO6", "space_group": "P4_2/mnm", "property": "optical response and colour of a metal", "method": {"name": "r²SCAN+U (U = 2.5 eV on Fe)", "program": "dft", "known_error": "In our tests on 21 metals, its reflectance near 633 nm missed the measured one by 4 percentage points in the median, but by 19 to 28 in copper, TiN and AuAl₂, and in an earlier test by 38 in VN."}, "notes": ["The spectrum is that of independent particles, without local fields or spin–orbit coupling. The free electrons' damping isn't calculated, but taken as 0.1 eV. The transitions between bands are smeared by 0.1 eV, and their lifetimes, which would smooth peaks and dips, are left out.", "A reflectance is a flat surface's at normal incidence, and the colour is that of its mirror reflection in daylight. They and ε are means over polarisations. The film is free-standing and has that mean ε, and the sunlight is AM1.5G. The sphere is far smaller than the wavelength, and a value for a range is a mean over photon energy.", "These are the figures of the magnetic order that is given, and can change much with that order. The plasma energy and colour can be far off if the moments are false.", "The remaining notes are on the crystal's structure and ground state.", "r²SCAN+U can choose the wrong magnetic order, or give one to a crystal that really has none."], "caution": "Some of these results are doubtful; see the notes after them.", "structure": {"cell": {"a": 4.478, "c": 9.114}, "sites": [["Fe", "4e", 0, 0, 0.3342], ["Rh", "2a", 0, 0, 0], ["O", "4f", 0.2998, 0.2998, 0], ["O", "8j", 0.3041, 0.3041, 0.3328]], "relaxed_in": "r²SCAN+U (U = 2.5 eV on Fe)", "starting_structure": "a calculated one from the Alexandria database"}, "values": {"unscreened_plasma_energy_of_free_electrons_eV": null, "polarisation_of_plasmon_and_onset": "none, as they are those of the mean ε", "lowest_plasmon_eV": null, "interband_onset_eV": null, "reflectance_percent": {"450 nm": 31, "550 nm": 36, "633 nm": 38, "650 nm": 38}, "permittivity_at_633_nm": {"ε1": 3.5, "ε2": 10}, "interband_ε2": {"0.5 eV": 31, "0.75 eV": 19, "1 eV": 15, "1.25 eV": 13, "1.5 eV": 11, "2 eV": 10, "3 eV": 6.1, "5 eV": 5.8}, "colour_CIELAB": {"L*": 66, "a*": 3, "b*": 7, "C*": 7}, "sunlight_absorbed_by_an_opaque_piece_percent": 61, "daylight_through_a_10_nm_film_percent": 45, "width_of_hyperbolic_range_eV": 0.0, "absorption_of_a_small_sphere_in_water_um2_per_um3": {"400 to 700 nm": 20, "700 to 1350 nm": 8.6}, "mean_interband_ε2_from_800_to_2500_nm": 17}, "ground_state": {"method": "r²SCAN+U", "program": "dft", "energy_above_hull_meV_per_atom": 108, "magnetic_order": "ferrimagnetic"}, "notes_on_the_results": {"notes": ["In this method it is a semimetal, whose few free carriers depend on how the Fermi level is smeared. Their plasma energy comes out about 1.4 eV (1.6 across c and 1.0 along c), which is too rough to count as a value, and the plasmon gets none either.", "Up to 8 eV, the mean ε₂ of the transitions between bands has a local peak of 7.8 at 4.2 eV. It is already over 1 at 0.3 eV, the lowest energy that is looked at, so no onset is given.", "The absorption of a small sphere of it in water has no strong, clear peak between 0.5 and 5 eV, but rises to 54 μm² per μm³ by 5 eV. The sphere's plasmon needs ε₁ near −3.5 and a small ε₂.", "From 0.3 eV, the lowest energy that is looked at, to 0.72 eV, ε₁ is negative for one polarisation and positive for another. But to count as hyperbolic it has to be larger in size than ε₂ in both, and no such range is 0.05 eV wide. Within that stretch it comes nearest at 0.30 eV, where ε is −12 + 58i across c and 16 + 44i along c.", "The remaining notes are on the crystal's structure and ground state.", "The crystal comes out as a metal with its U, which suits insulators: a U favours moments, and an order of charges or orbitals that would open a gap can be missed.", "The ground state leaves out spin–orbit coupling, which is strong on Rh, and can change or remove the moments, and with them the order and any gap."]}, "run_times": {"this_property": ["r²SCAN+U single point with independent-particle optics (18 atoms, 512 k-points, 185 bands, k·p interpolation between the k-points, spin-polarised): 89 s on 16 vCPUs (AMD EPYC)."]}}